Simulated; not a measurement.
{"formula": "Mg3BiSb", "space_group": "P2_1/m", "property": "orbital make-up of the electronic states", "method": {"name": "r²SCAN+rVV10, with Löwdin's projections of the states", "program": "our DFT code", "known_error": "In our tests on 61 crystals, our DFT code and VASP agreed within 0.05 eV on a centre and 1 point on a share nine times in ten, but another choice of orbitals often changes a share by 10 to 60% of itself, and typically moves a centre by 0.1 eV, or by 0.3 for an early metal's d and 0.7 for a metal's p."}, "notes": ["Our DFT code projects the states on free atoms' orbitals, made orthogonal by Löwdin's method, and our own script averages over energy, so counts and shares are approximate.", "A shell's centre is the mean energy of the middle 80% of its filled states, over all its element's atoms, and its marks are the means around their 10% and 90% points. Its count includes its share of the bonds, so a formally empty shell has one too.", "Energies are from the valence-band top, and states are counted down to −17 eV. A shell may have gaps between its marks, so its centre is a mean and needn't be a level. Weight in a distant band can pull a mark far out, and the centre too.", "The shares of the highest filled and the lowest empty state are means over any states that are degenerate with them. Those within 0.3 eV can differ, since a flatter band nearby can outweigh that state.", "These states are calculated without spin–orbit coupling, which would split Bi 6p and Sb 5p, and could mix or swap the make-up of the band edges.", "The remaining notes are on the crystal's structure and ground state.", "The ground state's two gaps alone don't show whether spin–orbit coupling has inverted the bands.", "Without spin–orbit coupling, the gap in r²SCAN+rVV10 of a compound of Pb, Bi or Po can be far wider than the real one, as it is in PbTe and Bi₂Te₃.", "With spin–orbit coupling a gap in r²SCAN+rVV10 is usually too narrow, unless the bands are inverted, so it needn't be nearer the real one than the gap without."], "caution": "Some of these results are doubtful; see the notes after them.", "structure": {"cell": {"a": 6.697, "b": 4.703, "c": 9.399, "beta": 92.25}, "sites": [["Mg", "2e", 0.0009, 0.25, 0.1502], ["Mg", "2e", 0.4782, 0.25, 0.622], ["Mg", "2e", 0.5141, 0.25, 0.139], ["Bi", "2e", 0.77, 0.25, 0.3965], ["Sb", "2e", 0.7499, 0.25, 0.8874]], "relaxed_in": "r²SCAN+rVV10", "starting_structure": "a calculated one from the Alexandria database"}, "values": {"filled_shells": {"Bi 6s": {"electrons_per_atom": 1.9, "centre_eV": -10.65, "lower_mark_eV": -11.0, "upper_mark_eV": -8.1}, "Bi 6p": {"electrons_per_atom": 4.6, "centre_eV": -1.99, "lower_mark_eV": -3.9, "upper_mark_eV": -0.8}, "Sb 5s": {"electrons_per_atom": 1.8, "centre_eV": -9.88, "lower_mark_eV": -10.3, "upper_mark_eV": -7.4}, "Sb 5p": {"electrons_per_atom": 5.0, "centre_eV": -3.0, "lower_mark_eV": -4.7, "upper_mark_eV": -1.4}}, "shares_within_0.3_eV_of_the_valence_band_top_percent": {"Bi 6p": 86, "Sb 5p": 5, "the rest": 8}, "shares_within_0.3_eV_of_the_conduction_band_bottom_percent": {"Sb 5p": 3, "Sb 5s": 2, "Bi 6p": 1, "the rest": 93}, "shares_of_the_highest_filled_state_percent": {"Bi 6p": 90, "Sb 5p": 3, "the rest": 7}, "shares_of_the_lowest_empty_state_percent": {"Sb 5p": 2, "Sb 5s": 1, "the rest": 97}}, "ground_state": {"method": "r²SCAN+rVV10", "program": "our DFT code", "energy_above_hull_meV_per_atom": 31, "magnetic_order": "none"}, "notes_on_the_results": {"notes": ["The rest of the states lies in shells that aren't named, such as most elements' outer s, or in no orbital, as between the atoms. At the conduction-band bottom it is so large that the named shells are a poor description. Most metals' empty p shells aren't projected on, so their neighbours' counts and shares take in part of that weight.", "The remaining notes are on the crystal's structure and ground state.", "Another structure of this formula, one from the Materials Project in space group P3m1, lies 26 meV per atom below the crystal."]}, "run_times": {"this_property": ["Our DFT code, r²SCAN+rVV10 single point with density of states (10 atoms, 90 k-points, 648-point k-mesh for the density of states): 23 s on 16 vCPUs (AMD EPYC)."]}}